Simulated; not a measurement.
{"formula": "LaSe2Br2", "space_group": "P-1", "property": "spin–orbit splittings at the band edges", "method": {"name": "r²SCAN with spin–orbit coupling", "program": "dft", "known_error": "In our tests on 11 semiconductors with no atom heavier than tellurium, r²SCAN's split-off energies were typically 5% under the measured ones (in Carrier and Wei, arXiv:cond-mat/0403409), while its gaps are usually too narrow, and its spin splittings have had only one test against measurement (Sakano et al., arXiv:1205.3005)."}, "notes": ["The bands, and so the gap, were made self-consistent with spin–orbit coupling, with no atom moved.", "The crystal has an inversion, which with time reversal keeps every level twofold, so no band's spins are split.", "Coordinates of k are in the reciprocal axes of the conventional cell."], "caution": "The crystal's structure or ground state is in some doubt; see the notes after the results.", "values": {"r²SCAN_gap_without_the_coupling_eV": 0.79, "r²SCAN_gap_with_the_coupling_eV": 0.8, "valence_top_at": "Γ", "conduction_bottom_at": "near k = (0.35, 0.06, −0.56)", "valence_spin_splitting_meV": 0, "valence_spin_splitting_coefficient_α_eV_Å": 0, "conduction_spin_splitting_meV": 0, "conduction_spin_splitting_coefficient_α_eV_Å": 0}, "structure": {"cell": {"a": 7.469, "b": 8.071, "c": 8.077, "alpha": 133.41, "beta": 109.65, "gamma": 86.27}, "sites": [["La", "2i", 0.167, -0.0688, 0.2657], ["Se", "2i", 0.1157, 0.3194, 0.2647], ["Se", "2i", 0.1779, 0.866, 0.8469], ["Br", "2i", 0.1657, 0.3224, 0.7876], ["Br", "2i", 0.4282, 0.7797, 0.4893]], "relaxed_in": "r²SCAN+rVV10", "starting_structure": "a calculated one from the Alexandria database"}, "ground_state": {"method": "r²SCAN+rVV10", "program": "dft", "energy_above_hull_meV_per_atom": 91, "magnetic_order": "none"}, "notes_on_the_results": {"notes": ["Without the coupling, neither edge is a threefold level that lies clear of the other bands, so no split-off energy is given.", "The remaining notes are on the crystal's structure and ground state.", "The crystal's relaxation moved far from the starting structure.", "The crystal's strongest bonds, judged by their lengths, formed layers before its relaxation, and now form a three-dimensional network.", "Started from a learned potential's guess instead, DFT relaxes the crystal into another form, with space group C2/m and 31.14 Å³ per atom, which is 9 meV per atom lower, and which the energy above the hull doesn't count.", "At its size, the gap in r²SCAN+rVV10 is typically 20 to 40% too narrow, by our tests, and can be under half the real one."]}, "run_times": {"this_property": ["r²SCAN single point (10 atoms, 36 k-points): 13 s on 4 vCPUs (Intel Xeon).", "r²SCAN single point (10 atoms, 144 k-points): 6 s on 16 vCPUs (AMD EPYC).", "r²SCAN single point with band energies, 2 runs (10 atoms, 80 k-points): 20 s (bands at 103 k-points) and 28 s (bands at 228 k-points) on 16 vCPUs (Intel Xeon).", "r²SCAN+SOC single point with band energies (10 atoms, 60 k-points, with a search for the band edges over many further k-points): 36 s on 16 vCPUs (Intel Xeon).", "Together these used 25 vCPU-minutes."]}}